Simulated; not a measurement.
{"formula": "K3La2PrO6", "space_group": "C2/m", "property": "electric field gradients and quadrupole couplings", "method": {"name": "r²SCAN", "program": "our DFT code", "known_error": "In our tests on 74 crystals, 83 quadrupole couplings of various elements lay typically 10% from the measured ones, and within 25% four times in five, though small ones can be far off."}, "notes": ["The gradients are for atoms at rest. Vzz is the tensor's principal value of largest size. A coupling is the size of eQVzz/h, for the isotope's tabulated quadrupole moment Q (Stone, IAEA, INDC(NDS)-0833, 2021). A site's number counts its element's sites in the structure's order.", "Any hyperfine field from the 4f moments of Pr is left out.", "The remaining notes are on the crystal's structure and ground state.", "Pr is calculated as trivalent, with its 4f electrons held in the core, so their moment and levels are left out. Its PAW file is pslibrary's, regenerated with an added f projector that was set by agreement with VASP.", "Pr's filled 4f level can really lie above the anions' bands, and narrow the gap greatly.", "The gap in r²SCAN is usually too narrow, unless a real 4f level lies inside it."], "structure": {"cell": {"a": 6.405, "b": 11.093, "c": 6.586, "beta": 108.91}, "sites": [["K", "2a", 0, 0, 0], ["K", "4g", 0, 0.3336, 0], ["La", "4h", 0, 0.1667, 0.5], ["Pr", "2d", 0, 0.5, 0.5], ["O", "4i", 0.2331, 0, 0.6939], ["O", "8j", 0.2304, 0.3343, 0.694]], "relaxed_in": "r²SCAN", "starting_structure": "a calculated one from the Alexandria database"}, "values": {"sites": {"K1": {"Vzz_1e21_V_per_m2": -2.18, "asymmetry": 0.0, "isotope": "39K", "quadrupole_coupling_size_MHz": 3.18, "highest_NQR_line_MHz": 1.59}, "K2": {"Vzz_1e21_V_per_m2": -2.17, "asymmetry": 0.0, "isotope": "39K", "quadrupole_coupling_size_MHz": 3.16, "highest_NQR_line_MHz": 1.58}, "La": {"Vzz_1e21_V_per_m2": 17.7, "asymmetry": 0.0, "Vzz_axis": "at 61° to its shortest bond (to O)", "isotope": "139La", "quadrupole_coupling_size_MHz": 88.4, "highest_NQR_line_MHz": 18.9}, "Pr": {"Vzz_1e21_V_per_m2": null}, "O1": {"Vzz_1e21_V_per_m2": 0.94, "asymmetry": 0.46, "isotope": "17O", "quadrupole_coupling_size_MHz": 0.58, "highest_NQR_line_MHz": 0.167}, "O2": {"Vzz_1e21_V_per_m2": 0.95, "asymmetry": 0.46, "isotope": "17O", "quadrupole_coupling_size_MHz": 0.588, "highest_NQR_line_MHz": 0.17}}}, "ground_state": {"method": "r²SCAN", "program": "our DFT code", "energy_above_hull_meV_per_atom": 0, "magnetic_order_without_4f_moments": "none"}, "notes_on_the_results": {"notes": ["In 10²¹ V/m², Vzz comes out as +16.0 (asymmetry 0.00) at Pr. That isn't given as a value, since the 4f electrons are frozen as a round shell, which leaves out their own gradient."]}, "run_times": {"this_property": ["Our DFT code, r²SCAN single point with electric field gradients (12 atoms, 192 k-points): 25 s on 4 vCPUs (Intel Xeon)."]}}